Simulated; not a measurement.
{"formula": "Ca4BiNTe", "space_group": "Cmcm", "property": "relaxed structure and formation energy", "method": {"name": "r²SCAN+rVV10", "program": "our DFT code", "known_error": "On compounds with a large volume per atom in our tests, it missed measured formation enthalpies by 0.06 eV per atom and volumes by 1.7% on average. Its competing phases and elements may have used any of our builds. Put on one zero, their energies agreed within 0.13 meV per atom in nine of ten, but about one magnetic run in fifty ended in another state."}, "notes": ["A learned potential took the relaxation's first steps, and DFT finished it. No distortion of lower symmetry was looked for, except any that an order of spins or orbitals brings, so the crystal may be unstable against one.", "The values with spin–orbit coupling rest on a further run, with no atom moved. All the others leave it out. In our tests on six compounds, our DFT code and VASP differed by 0.01 eV per atom on average in the coupling's effect on the formation energy.", "The hull is built from a list of measured and predicted phases of these elements, in the same method. Most of those were relaxed by a learned potential and then loosely by DFT, which in a few left the potential's cell as it was.", "Without spin–orbit coupling, which lowers free atoms of Tl, Pb, Bi and Po, the cohesive energy is too high.", "A label such as Ca1 counts that element's sites, in the structure's order.", "The formation energy is relative to fcc Ca, rhombohedral Bi, N₂ molecules and trigonal Te.", "Our list of phases has no other structure of this formula, so none was compared.", "Without spin–orbit coupling, the gap in r²SCAN+rVV10 of a compound of Pb, Bi or Po can be far wider than the real one, as it is in PbTe and Bi₂Te₃.", "With spin–orbit coupling a gap in r²SCAN+rVV10 is usually too narrow, so it needn't be nearer the real one than the gap without."], "structure": {"cell": {"a": 6.768, "b": 15.988, "c": 6.774}, "sites": [["Ca", "4c", 0, 0.0943, 0.25], ["Ca", "4c", 0, 0.4029, 0.25], ["Ca", "8d", 0.25, 0.25, 0], ["Bi", "4c", 0, 0.8936, 0.25], ["N", "4c", 0, 0.2515, 0.25], ["Te", "4c", 0, 0.6067, 0.25]], "relaxed_in": "r²SCAN+rVV10", "before_relaxation": {"source": "a calculated one from the Alexandria database", "space_group": "Cmcm", "cell": {"a": 6.841, "b": 16.151, "c": 6.847}, "sites": [["Ca", "4c", 0, 0.0954, 0.25], ["Ca", "4c", 0, 0.4022, 0.25], ["Ca", "8d", 0.25, 0.25, 0], ["Bi", "4c", 0, 0.8944, 0.25], ["N", "4c", 0, 0.2517, 0.25], ["Te", "4c", 0, 0.6068, 0.25]]}}, "values": {"formation_energy_eV_per_atom": -1.418, "energy_above_hull_meV_per_atom": 28, "cohesive_energy_eV_per_atom": 4.09, "band_gap_eV": 0.95, "gap_is_direct": false, "least_direct_gap_eV": 1.31, "density_g_per_cm3": 4.63, "volume_Å3_per_atom": 26.18, "magnetic_order": "none", "formation_energy_with_spin_orbit_eV_per_atom": -1.404, "band_gap_with_spin_orbit_eV": 0.57, "least_direct_gap_with_spin_orbit_eV": 1.03, "dimensions_of_bonding": 3, "is_polar": false, "nearest_neighbours_Å": {"Ca–N": 2.39, "Ca–Bi": 3.21, "Ca–Te": 3.26}, "neighbours": {"Ca1": "1 N at 2.51 Å, 3 Bi (1 at 3.21 and 2 at 3.39 Å) and 2 Te at 3.39 Å", "Ca2": "1 N at 2.42 Å, 3 Te (1 at 3.26 and 2 at 3.39 Å) and 2 Bi at 3.39 Å", "Ca3": "2 N at 2.39 Å (180° apart), 2 Te at 3.31 Å and 2 Bi at 3.32 Å", "Bi": "9 Ca (1 at 3.21, 4 at 3.32 and 4 at 3.39 Å)", "N": "6 Ca (4 at 2.39, 1 at 2.42 and 1 at 2.51 Å) [NCa₆ octahedron]", "Te": "9 Ca (1 at 3.26, 4 at 3.31 and 4 at 3.39 Å)"}, "shortest_distances_of_other_pairs_Å": {"Ca–Ca": 3.38}, "lowest_mixture_of_other_formulas": [{"formula": "Ca3BiN", "space_group": "Pm-3m", "share_of_atoms": 0.714, "formation_energy_eV_per_atom": -1.254, "structure_is_from": "the Materials Project"}, {"formula": "CaTe", "space_group": "Fm-3m", "share_of_atoms": 0.286, "formation_energy_eV_per_atom": -1.927, "structure_is_from": "the Materials Project"}], "energy_above_that_mixture_meV_per_atom": 28}, "notes_on_the_results": {"notes": ["Through its 1 N and 2 Te, Ca1 shares edges with 4 Ca, and corners with 13 Ca (Ca–Te/N–Ca 87 to 180°). Through its 1 N and 3 Te, Ca2 shares edges with 6 Ca, and corners with 17 Ca (Ca–Te/N–Ca 87 to 180°). Through its 2 N and 2 Te, Ca3 shares edges with 8 Ca, and corners with 10 Ca (Ca–N/Te–Ca 93 to 179°). That count leaves out Bi.", "No moments survive from a start with parallel spins.", "The band gap is indirect, from Γ to the zone-boundary point k = (0, 1, 0). The least direct gap lies at a point near k = (0, 0.44, 0). Here k is in the reciprocal axes of the conventional cell."]}, "run_times": {"relaxation_and_ground_state": ["The learned potential PET-MAD, first guess at the structure, which DFT may not use (14 atoms): 12 s on 4 vCPUs (AMD EPYC).", "Our DFT code, r²SCAN+rVV10 single point, 3 runs (14 atoms): from 10 s (36 k-points) to 21 s (120 k-points) on 4 vCPUs (AMD EPYC), summing to 51 s.", "Our DFT code, r²SCAN+rVV10 relaxation (14 atoms, 75 k-points, 5 steps): 12 s on 16 vCPUs (AMD EPYC).", "Our DFT code, r²SCAN+rVV10 single point with band energies, 2 runs (14 atoms, 72 k-points): 9 s (bands at 16 k-points) and 14 s (bands at 82 k-points) on 16 vCPUs (AMD EPYC).", "Our DFT code, r²SCAN+rVV10 single point with band energies (14 atoms, 72 k-points, bands at 7 k-points): 14 s on 4 vCPUs (AMD EPYC).", "Our DFT code, r²SCAN+rVV10+SOC single point with band energies, 2 runs (14 atoms, 36 k-points): 13 s (with a search for the band edges over many further k-points) and 18 s (bands at 12 k-points) on 16 vCPUs (AMD EPYC).", "Together these used 23 vCPU-minutes."]}}